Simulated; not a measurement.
{"formula": "Ag5Zn4", "space_group": "I4/mmm", "property": "electric field gradients and quadrupole couplings", "method": {"name": "r²SCAN", "program": "dft", "known_error": "In our tests on 74 crystals, 83 quadrupole couplings of various elements lay typically 10% from the measured ones, and within 25% four times in five, though small ones can be far off."}, "notes": ["The gradients are for atoms at rest. Vzz is the tensor's principal value of largest size. A coupling is the size of eQVzz/h, for the isotope's tabulated quadrupole moment Q (Stone, IAEA, INDC(NDS)-0833, 2021). A site's number counts its element's sites in the structure's order."], "caution": "Some of these results are doubtful; see the notes after them.", "values": {"sites": {"Ag1": {"Vzz_1e21_V_per_m2": 3.82, "asymmetry": 0.0}, "Ag2": {"Vzz_1e21_V_per_m2": 1.1, "asymmetry": 0.01}, "Zn": {"Vzz_1e21_V_per_m2": -1.13, "asymmetry": 0.36, "Vzz_axis": "at right angles to c", "isotope": "67Zn", "quadrupole_coupling_size_MHz": 3.33, "highest_NQR_line_MHz": 0.975}}}, "structure": {"cell": {"a": 9.075, "c": 3.45}, "sites": [["Ag", "2a", 0, 0, 0], ["Ag", "8i", 0.3228, 0, 0], ["Zn", "8h", 0.3298, 0.3298, 0]], "relaxed_in": "r²SCAN", "starting_structure": "a calculated one from the Alexandria database"}, "ground_state": {"method": "r²SCAN", "program": "dft", "energy_above_hull_meV_per_atom": 26, "magnetic_order": "none"}, "notes_on_the_results": {"notes": ["At Ag1 and Ag2, a coarser mesh of k-points may change the gradient by up to a quarter, or by 0.04 × 10²¹ V/m² where it is small.", "The remaining notes are on the crystal's structure and ground state.", "The crystal's relaxation began in space group Immm with 9 atoms in the primitive cell, and ended within 0.03 Å of the higher symmetry of space group I4/mmm."]}, "run_times": {"this_property": ["r²SCAN single point with electric field gradients, 2 runs (9 atoms): 15 s (1,296 k-points) and 22 s (3,072 k-points) on 16 vCPUs (AMD EPYC)."]}}